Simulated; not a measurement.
{"formula": "Na3NpZr2N6", "space_group": "C2/m", "property": "effective masses", "method": {"name": "r²SCAN without spin–orbit coupling or phonons, as the bare bands' conductivity masses, averaged over each edge's carriers at 300 K", "program": "The DFT code and BoltzTraP2 26.3.1"}, "notes": ["A carrier's mass is the harmonic mean over directions.", "The distance to the next band is the least at one k-point, among the states within 0.1 eV of the edge.", "A density-of-states mass gives the effective density of states at 300 K, and can lie under the conductivity mass where a band isn't parabolic.", "In reality an actinide's 5f bands are much changed by spin–orbit coupling and by correlation, which are left out, so the figures for any edge that is made of them are only a rough guide.", "Coordinates of k are in the reciprocal axes of the conventional cell.", "The remaining notes are on the crystal's structure and ground state.", "With spin–orbit coupling a gap in r²SCAN is usually too narrow, so it needn't be nearer the real one than the gap without."], "caution": "Some of these results are doubtful; see the notes after them.", "structure": {"cell": {"a": 5.728, "b": 9.931, "c": 5.955, "beta": 108.73}, "sites": [["Na", "2a", 0, 0, 0], ["Na", "4g", 0, 0.3328, 0], ["Np", "2d", 0, 0.5, 0.5], ["Zr", "4h", 0, 0.1668, 0.5], ["N", "4i", 0.2449, 0, 0.6894], ["N", "8j", 0.2232, 0.3403, 0.6911]], "relaxed_in": "r²SCAN", "starting_structure": "a calculated one from the Alexandria database"}, "values": {"electron_mass_mₑ": 15, "electron_masses_by_direction_mₑ": {"at 19° from c": 9.8, "at 19° from the normal to the bc plane": 19, "along b": 21}, "electron_density_of_states_mass_mₑ": 10, "effective_density_of_conduction_states_at_300_K_per_cm3": 8.3e+20, "conduction_bottom_at": "zone-boundary point k = (0, 1, 0.5)", "distance_to_the_next_conduction_band_eV": 0.44, "hole_mass_mₑ": 2.3, "hole_masses_by_direction_mₑ": {"at 15° from the normal to the bc plane": 1.9, "along b": 2.0, "at 15° from c": 3.7}, "hole_density_of_states_mass_mₑ": 3.2, "effective_density_of_valence_states_at_300_K_per_cm3": 1.5e+20, "valence_top_at": "Γ", "distance_to_the_next_valence_band_eV": 0.43}, "ground_state": {"method": "r²SCAN", "program": "dft", "energy_above_hull_meV_per_atom": 28, "magnetic_order": "none"}, "notes_on_the_results": {"notes": ["HSE06 puts the valence top at zone-boundary point k = (0, 1, 0), so the holes' masses may differ from these.", "The gap of these bands, 0.77 eV, is well under HSE06's with spin–orbit coupling, 1.92, so their edges may be other states than the real ones, or have other shapes.", "The remaining notes are on the crystal's structure and ground state.", "At its size, the gap in r²SCAN is typically 20 to 40% too narrow, by our tests, and can be under half the real one."], "on_the_method": {"known_error": "We have no test on bands as narrow as its electrons', whose masses depend strongly on the functional, and whose real carriers often hop as small polarons."}}, "run_times": {"this_property": ["r²SCAN single point with band energies, 5 runs (12 atoms, 160 k-points): from 12 s (bands at 295 k-points) to 21 s (bands at 320 k-points) on 16 vCPUs (Intel Xeon), summing to 76 s.", "BoltzTraP2, band interpolation and Boltzmann transport (12 atoms, 3 bands, 617 irreducible k-points): 10 s on 4 vCPUs (Intel Xeon).", "Together these used 21 vCPU-minutes."]}}